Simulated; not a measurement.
{"formula": "BaMnAgP", "space_group": "P4/nmm", "property": "magnetic ground state among collinear orders", "method": {"name": "r²SCAN", "program": "dft", "known_error": "On metals of V to Ni other than oxides and halides in our tests, it told rightly whether a magnet has a net moment or is an antiferromagnet in 82 of 96, made strong magnets' net moments 14% too large on average, and gave moments to 13 of 22 that have no magnetic order. Its competing phases and elements may have used any of our builds. Put on one zero, their energies agreed within 0.13 meV per atom in nine of ten, but about one magnetic run in fifty ended in another state."}, "notes": ["The moments are spins alone, and a site's is that within a sphere whose radius is about 0.4 of its atom's shortest bond.", "Plain r²SCAN's moments in the antiferromagnetic metals that we tested were about right where the measured ones are large, but 1 to 2 μB too high where those are about 2 μB or less. Plain r²SCAN also gives moments, small or large, to many metals that have no magnetic order."], "caution": "Some of these results are doubtful; see the notes after them.", "values": {"magnetic_order": "antiferromagnetic", "kind_of_order_is_decided_in_this_method": true, "net_moment_μB_per_formula_unit": 0.0, "site_moments_μB": {"Mn": [3.63, -3.63]}, "list_of_orders": [{"order": "the ground state's order (spins opposed in all of the Mn–Mn pairs at 2.83 Å and none at 11.89 Å)", "energy_meV_per_magnetic_atom": -411}, {"order": "spins opposed in all of the Mn–Mn pairs at 2.83 Å and all at 11.89 Å", "energy_meV_per_magnetic_atom": -402}, {"order": "spins opposed in half of the Mn–Mn pairs at 2.83 Å and all at 11.89 Å", "energy_meV_per_magnetic_atom": -299}, {"order": "spins opposed in half of the Mn–Mn pairs at 2.83 Å and none at 11.89 Å", "energy_meV_per_magnetic_atom": -251}, {"order": "parallel spins", "energy_meV_per_magnetic_atom": 0}]}, "structure": {"origin_choice": 2, "cell": {"a": 4.009, "c": 11.89}, "sites": [["Ba", "2c", 0.25, 0.25, 0.2607], ["Mn", "2a", 0.75, 0.25, 0], ["Ag", "2b", 0.75, 0.25, 0.5], ["P", "2c", 0.25, 0.25, 0.8828]], "relaxed_in": "r²SCAN", "starting_structure": "a calculated one from the Alexandria database"}, "ground_state": {"method": "r²SCAN", "program": "dft", "energy_above_hull_meV_per_atom": 70}, "notes_on_the_results": {"notes": ["By their coarse meshes of k-points, the list's energies can be several meV off.", "Spins are opposed in all of the Mn–Mn pairs at 2.83 Å and in none at 4.01 Å. The spins form alternating (100) layers, 2.0 Å apart.", "This is the lowest state found from 24 collinear starts. The list's distances and energies, per Mn, are from rougher runs with fewer k-points, on one structure close to the final one. With the two compared states relaxed and with the full k-points, this state lies 389 meV per Mn below parallel spins. The list leaves out further states, from +3.0 up."]}}